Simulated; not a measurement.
{"step": "SiH2Cl2* → SiHCl2* + H*", "covered_by": "I*, 8 in the cell, or 5.9 a nm²", "face": "Mo₃Si(110)", "about": "Part of a network of reactions for the thermal atomic layer deposition of Mo3Si on itself. The slab was cut from the crystal at rev-vdW-DF2's lattice (a = 4.891 Å), and is 6.7 Å thick, with its lowest 44% of atoms held and Si outermost. In rev-vdW-DF2 it had the lowest surface energy of 15 endings of 5 low-index faces that aren't polar, each in its smallest cell, at chemical potentials midway between those of the film's equilibria with its two neighbouring solids. In rev-vdW-DF2's tests of this slab with Cl, CO and an adatom, a finer k-mesh than the energies' moved an energy of adsorption by up to 0.008 eV (0.5%), a wider cell (where the site was the same) by 0.005 eV (0.3%), and more held layers by 0.05 eV (3.1%), where the percentages are of those energies' mean size.", "method": "Plane-wave PAW DFT in our DFT code. rev-vdW-DF2 made the structures and vibrations, from starts that learned potentials proposed, and r²SCAN+rVV10, optB88-vdW and RPBE are single points on those structures. optB88-vdW is close kin to rev-vdW-DF2, so their agreement shows little. RPBE has no dispersion, so it binds large fragments too weakly, to the slab and to each other. A star marks what is adsorbed. Energies are electronic, with no zero-point energy unless they say so. PET-MAD ran with D3 dispersion. The slab is Mo48Si24, with its lowest 32 atoms held, in a cell of 1.35 nm² by 22.5 Å, with a dipole correction. Its k-mesh is 2×2 shifted for structures and 3×3 shifted for energies, which are extrapolated from a Gaussian smearing of 0.2 eV. Each energy had a search for lower electronic states. rev-vdW-DF2's also tested for a magnet, and the other methods have spin only where it found one. In a bond or a structure the slab's atoms are marked (s) and the layer's (l), and z is from the slab's highest atom under the layer alone. Atoms count as bonded within 1.22 times the sum of their covalent radii plus 0.1 Å, and hollows of different stacking aren't told apart. Wavenumbers are with the slab held still, so by the reduced mass the stretch of a bond to one of its atoms is too low, by up to about half where that atom is much the lighter. The layer is held still too, so the stretch of a heavy atom's bond to one of its light atoms can be several times too low. The layer's copies are spectators, and whatever the equation names is added to them. Every structure has that same count, which stay whole on the slab but are arranged anew, and its energy is taken against the layer alone, as its own search arranged it, which needn't be the lowest way. What is added can squeeze the spectators into the rest of a small cell, which can cost more than on a wide face at this coverage. Only a metal atom that is added, bare or in a complex, may bond to spectators, and not if one of its ligands is their like. Any other bond to one counts as another species, and so as another step. Whether such a layer would form, or last at a process's temperature, isn't tested here. Each reactant and product is at its lowest found, in a cell of its own with the whole layer. But SiH2Cl2* was sought by landing the free molecule, so a lower form may lie behind a barrier. A path may pass through such a form, and the values still count from the given one.", "the_layer_alone_in_rev-vdW-DF2": {"copies_by_their_bonds": {"I to 1 Mo and 1 Si": 8}}, "search": "The learned potential PET-MAD began 18 scans and 40 guesses with the bonds half made, tried tops in 112 further arrangements of the spectators, and refined the lowest. DFT tried 3 of its lowest paths, and a lower one may exist. Moves between sites, of the spectators too, are taken to be faster than the step.", "known_errors": ["Against 15 barriers of small molecules on Ru, Rh, Ir and NiAl, derived from measurements (three are those of functionals that match molecular beams, one of them RPBE), the mean absolute error was 0.41 eV (46% of the mean size) in rev-vdW-DF2, 0.50 (55%) in r²SCAN+rVV10, 0.35 (39%) in optB88-vdW and 0.16 (18%) in RPBE. On average rev-vdW-DF2 put the 7 from the gas 0.56 eV (77%) too low, the 5 splittings on the surface 0.29 eV (31%) too low and the 3 recombinations 0.28 eV (22%) too high. In rev-vdW-DF2, 29 differences between them of over 0.2 eV (0.87 on average) were 58% off, and 86% had the right sign. So rev-vdW-DF2 missed our pass mark (0.2 eV and 25%, with differences under 50% off and 85% right in sign). RPBE met it. Trends between faces are barely tested. No measured case had a halogen, a precursor or a large ligand, or was on Mo or a silicide.", "That check is of clean faces. Among spectators only two values were checked, water's binding among O on Ru and CO's barrier to burning among O on Rh (with 0.44 of a layer, against the measured 0.5), and the mean absolute error was 0.18 eV (20% of the mean size) in rev-vdW-DF2, 0.33 (37%) in r²SCAN+rVV10, 0.18 (21%) in optB88-vdW and 0.27 (30%) in RPBE. These are too few for a pass.", "A lower arrangement may exist. A fragment that is no step's reactant has seldom had such a start.", "Of 161 random states and tops on covered faces, a search twice as long from another seed found one lower by over 0.1 eV for 29 (18%), by 1.12 eV at most, and only a higher one for 25. It found one for 1 of the 2 that had none.", "In 14 random cases with no spin in the narrower cells, VASP's r²SCAN+rVV10 gave the saddles' heights over their two ends within 0.008 eV of this program's on average (1.0% of their mean size), and 0.04 eV at worst."], "outcome": "The top is a saddle that was converged on DFT's forces, with a negative curvature along its mode. DFT relaxations from its two sides gave the structures before and after it. Those could stop at 0.05 eV/Å, so either may be a shelf and no true minimum.", "top_above_the_reactants_eV": {"covered": {"rev-vdW-DF2": 1.04, "r²SCAN+rVV10": 1.16, "optB88-vdW": 1.19, "RPBE": 2.02, "range": "0.98 eV, 72% of their mean size (0.15 eV without RPBE)"}, "clean": {"rev-vdW-DF2": 0.15, "r²SCAN+rVV10": 0.19, "optB88-vdW": 0.15, "RPBE": 0.14}}, "top_above_the_free_molecule_eV": {"covered": {"rev-vdW-DF2": 0.77, "r²SCAN+rVV10": 0.87, "optB88-vdW": 0.83, "RPBE": 2.16, "range": "1.39 eV, 120% of their mean size (0.10 eV without RPBE)", "signs": "agree"}, "clean": {"rev-vdW-DF2": -1.41, "r²SCAN+rVV10": -1.48, "optB88-vdW": -1.29, "RPBE": -0.62}}, "top_above_the_products_eV": {"covered": {"rev-vdW-DF2": 0.15, "r²SCAN+rVV10": 0.12, "optB88-vdW": 0.1, "RPBE": 0.02, "range": "0.13 eV, of values near zero (0.05 eV without RPBE)"}, "clean": {"rev-vdW-DF2": -0.06, "r²SCAN+rVV10": -0.09, "optB88-vdW": -0.07, "RPBE": -0.09}}, "reaction_energy_eV": {"covered": {"rev-vdW-DF2": 0.88, "r²SCAN+rVV10": 1.04, "optB88-vdW": 1.09, "RPBE": 2.0, "range": "1.12 eV, 89% of their mean size (0.21 eV without RPBE)", "signs": "agree"}, "clean": {"rev-vdW-DF2": 0.22, "r²SCAN+rVV10": 0.29, "optB88-vdW": 0.22, "RPBE": 0.24}}, "rise_of_the_top_from_the_clean_face_eV": {"rev-vdW-DF2": 2.19, "r²SCAN+rVV10": 2.34, "optB88-vdW": 2.12, "RPBE": 2.78, "range": "0.66 eV, 28% of their mean size (0.22 eV without RPBE)", "signs": "agree"}, "rates": {"about": "By transition-state theory, at kT/h over the highest in free energy of the top and the two sides, with no tunnelling, diffusion or count of equivalent paths. Where two fragments meet, a constant is per site, and is to be multiplied by both coverages. The adsorbate's atoms vibrate harmonically on a rigid slab, with imaginary modes and those under 50 cm⁻¹ raised to that, which understates the entropy of what is loosely bound. They leave out the layer's own vibrations and the entropy of its arrangements.", "°C": [200, 300, 400], "forward": {"rev-vdW-DF2_zero_point_change_to_the_top_eV": -0.08, "rev-vdW-DF2_prefactor_over_the_top_at_300_°C_per_s": "3.3e+11", "log10_rate_constant_per_s": {"rev-vdW-DF2": [1.3, 3.1, 4.4], "r²SCAN+rVV10": [-0.1, 2.0, 3.4], "optB88-vdW": [-0.4, 1.7, 3.2], "RPBE": [-9.8, -6.1, -3.5], "range": [11.1, 9.2, 7.9], "range_without_RPBE": [1.7, 1.4, 1.2]}}, "backward": {"rev-vdW-DF2_zero_point_change_to_the_top_eV": -0.05, "rev-vdW-DF2_prefactor_over_the_top_at_300_°C_per_s": "1.9e+13", "log10_rate_constant_per_s": {"rev-vdW-DF2": [12.2, 12.4, 12.6], "r²SCAN+rVV10": [12.5, 12.7, 12.9], "optB88-vdW": [12.7, 12.9, 13.0], "RPBE": [13.0, 13.1, 13.1], "range": [0.8, 0.7, 0.5], "range_without_RPBE": [0.5, 0.5, 0.4]}}, "from_the_gas": {"about": "Of an ideal gas that is trapped at every collision, and then either leaves or takes this step, on 15 sites a nm². It assumes a free way to where the path begins, which may be a ready hole in the layer, so the real chance may be orders of magnitude lower.", "collisions_per_site_and_s_at_10_Pa": [8000.0, 7300.0, 6700.0], "log10_chance_per_collision_if_the_way_in_is_free": {"rev-vdW-DF2": [-12.2, -10.6, -9.5], "r²SCAN+rVV10": [-13.2, -11.4, -10.2], "optB88-vdW": [-12.8, -11.1, -9.9], "RPBE": [-27.5, -23.3, -20.3], "range": [15.3, 12.7, 10.8], "range_without_RPBE": [1.0, 0.8, 0.7]}}}, "in_rev-vdW-DF2": {"apart": {"SiH2Cl2*": "it lies clear of the slab", "SiHCl2*": "Si to 1 Mo and 1 Si; Cl to 1 Si", "H*": "H to 3 Mo"}, "along_the_path": {"before": {"eV_against_the_top_on_the_structures_mesh": -0.12, "parting_Si2–H3_Å": 1.77, "bonded": "Si to 1 Mo and 1 Si; H to 1 Mo"}, "top": {"eV_against_the_top_on_the_structures_mesh": 0.0, "parting_Si2–H3_Å": 1.87, "bonded": "Si to 1 Mo and 1 Si; H to 1 Mo"}, "after": {"eV_against_the_top_on_the_structures_mesh": -0.02, "parting_Si2–H3_Å": 2.14, "bonded": "Si to 1 Mo and 1 Si; H to 1 Mo and 1 Si"}}, "at_the_top": {"bonds_to_the_slab_Å": {"Si2–Mo(s)": [2.64], "Si2–Si(s)": [2.87], "H3–Mo(s)": [1.77]}, "own_bonds_Å": {"Cl1–Si2": 2.12, "Si2–H3": 1.87, "Si2–H4": 1.48, "Si2–Cl5": 2.09}, "bader_charge_e": -0.41, "bader_charges_e": {"Cl1": -0.73, "Si2": 2.03, "H3": -0.35, "H4": -0.63, "Cl5": -0.73}, "work_function_eV": {"the_layer_alone": 4.83, "with_it": 5.12}, "wavenumbers_cm-1": "302i 53 76 85 113 131 205 218 438 475 592 705 748 1710 2176", "to_the_nearest_spectators_Å": ["H4–I(l) 2.80", "Cl1–I(l) 3.48", "Si2–I(l) 3.58"], "structure_Å": "Cl1 0.00 0.00 2.96; Si2 1.62 -1.04 2.08; H3 2.28 -2.52 1.14; H4 2.67 0.01 2.01; Cl5 2.22 -2.19 3.72; Mo(s) 1.66 -1.92 -0.41; Si(s) -0.06 -0.05 -0.03; I(l) 5.40 0.62 2.06; I(l) -2.74 1.97 2.08; I(l) -1.16 -3.28 2.03"}}, "notes": ["SiH2Cl2* is bound differently on the clean face (Si to 2 Mo and 2 Si; H to 1 Mo (×2)), so the two faces' values are of unlike states.", "Where a top lies below the reactants or the products, the barrier is only the rise to the higher of those.", "In RPBE the reactant lies above the free molecule at this structure, so barriers and rates from that state mean little there."], "doubts": ["The barrier to getting through the layer from the gas has no estimate here, and may be what limits this step.", "Some of these results are doubtful; see the notes after them."], "notes_on_the_results": {"doubts": ["In rev-vdW-DF2 1 of 5 starts of SiH2Cl2* didn't stay as they were. The lowest of those became SiHCl2* + H*, 0.98 eV above the given state, which may be short-lived.", "In rev-vdW-DF2 2 of 3 starts of SiH2Cl2* on the clean face didn't stay as they were. The lowest of those became SiHCl2* + H*, 0.31 eV above the given state, which may be short-lived.", "In rev-vdW-DF2 1 of 5 starts of SiHCl2* didn't stay as they were. The lowest of those bonded to a spectator, or changed or pushed off one, 0.26 eV above the given state."]}, "run_times": ["a search for a fragment's layers with the learned potential PET-MAD (84 atoms): 1,198 s on 16 vCPUs (AMD EPYC).", "anneals by molecular dynamics, and relaxations with a learned potential, and not DFT (80 atoms): 90 s on one shared H100.", "relaxations with a learned potential, and not DFT (80 atoms): 1 s on one shared H100.", "rev-vdW-DF2 relaxation of a slab in our DFT code, 3 runs (80 atoms): 91 to 98 s each on 16 vCPUs (AMD EPYC).", "rev-vdW-DF2 single point on a slab in our DFT code, with a search for lower electronic states, 3 runs (80 to 85 atoms): 39 to 820 s each on 16 vCPUs (AMD EPYC, Intel Xeon).", "a search for a fragment's poses with the learned potential PET-MAD (77 atoms): 263 s on 16 vCPUs (AMD EPYC).", "a search for a step's saddles with the learned potential PET-MAD, 2 runs (77 to 85 atoms): 281 to 1,288 s each on 16 vCPUs (AMD EPYC, Intel Xeon).", "a search for a fragment's poses among spectators with the learned potential PET-MAD (85 atoms): 788 s on 16 vCPUs (AMD EPYC).", "rev-vdW-DF2 search for a saddle and its ends in our DFT code, with the learned potential PET-MAD choosing the steps (85 atoms): 632 s on 16 vCPUs (AMD EPYC).", "r²SCAN+rVV10 single point on a slab in our DFT code, with a search for lower electronic states, 2 runs (80 to 85 atoms): 157 to 170 s each on 16 vCPUs (AMD EPYC).", "optB88-vdW single point on a slab in our DFT code, with a search for lower electronic states, 2 runs (80 to 85 atoms): 63 to 84 s each on 16 vCPUs (AMD EPYC).", "RPBE single point on a slab in our DFT code, with a search for lower electronic states, 2 runs (80 to 85 atoms): 40 to 51 s each on 16 vCPUs (AMD EPYC).", "rev-vdW-DF2 force constants of an adsorbate by finite differences in our DFT code (85 atoms): 410 s on 16 vCPUs (AMD EPYC)."]}